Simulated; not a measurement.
{"formula": "Sc2SnP", "space_group": "R-3m", "property": "relaxed structure and formation energy", "method": {"name": "r²SCAN", "program": "dft", "known_error": "On compounds other than oxides and halides in our tests, it missed measured formation enthalpies by 0.06 eV per atom and volumes by 1.6% on average. Its competing phases and elements may have used any of our builds. Put on one zero, their energies agreed within 0.13 meV per atom in nine of ten, but about one magnetic run in fifty ended in another state."}, "notes": ["A learned potential took the relaxation's first steps, and DFT finished it. No distortion of lower symmetry was looked for, except any that an order of spins or orbitals brings, so the crystal may be unstable against one.", "The values with spin–orbit coupling rest on a further run, with no atom moved. All the others leave it out.", "The hull is built from a list of measured and predicted phases of these elements, in the same method. Most of those were relaxed by a learned potential and then loosely by DFT, which in a few left the potential's cell as it was.", "In our tests the cohesive energies of 22 transition metals missed by 0.4 eV per atom on average, and a compound carries its elements' errors in proportion.", "The states at the Fermi level are averaged over about 0.1 eV.", "Our list of phases has no other structure of this formula, so none was compared.", "r²SCAN puts grey tin, the reference for Sn, about 0.1 eV per atom too far below white tin, the metal (against the real difference in Mehl et al., arXiv:2010.07168). So a metal's formation energy can be about 0.1 eV too high for each Sn atom, as our fit to measured intermetallics also finds, with a wide scatter. That changes its energy above the hull only where elemental Sn is a competing phase."], "structure": {"cell": {"a": 3.686, "c": 22.125}, "sites": [["Sc", "6c", 0, 0, 0.2331], ["Sn", "3a", 0, 0, 0], ["P", "3b", 0, 0, 0.5]], "relaxed_in": "r²SCAN", "before_relaxation": {"source": "a calculated one from the Alexandria database", "space_group": "R-3m", "cell": {"a": 3.671, "c": 22.359}, "sites": [["Sc", "6c", 0, 0, 0.2323], ["Sn", "3a", 0, 0, 0], ["P", "3b", 0, 0, 0.5]]}}, "values": {"formation_energy_eV_per_atom": -1.163, "energy_above_hull_meV_per_atom": 31, "cohesive_energy_eV_per_atom": 4.84, "band_gap_eV": 0.0, "states_at_fermi_level_per_eV_per_atom": 0.36, "unenhanced_sommerfeld_coefficient_mJ_per_K2_per_mol_of_atoms": 0.84, "density_g_per_cm3": 4.58, "volume_Å3_per_atom": 21.7, "magnetic_order": "none", "formation_energy_with_spin_orbit_eV_per_atom": -1.164, "band_gap_with_spin_orbit_eV": 0.0, "states_at_fermi_level_with_spin_orbit_per_eV_per_atom": 0.36, "dimensions_of_bonding": 3, "is_polar": false, "nearest_neighbours_Å": {"Sc–P": 2.59, "Sc–Sn": 3.07}, "neighbours": {"Sc": "3 P at 2.59 Å, 3 Sn at 3.07 Å and 9 Sc (3 at 3.63 and 6 at 3.69 Å)", "Sn": "6 Sc at 3.07 Å", "P": "6 Sc at 2.59 Å [PSc₆ octahedron]"}, "shortest_distances_of_other_pairs_Å": {"Sn–Sn": 3.69}, "lowest_mixture_of_other_formulas": [{"formula": "ScP", "space_group": "Fm-3m", "share_of_atoms": 0.5, "formation_energy_eV_per_atom": -1.693, "structure_is_from": "the Materials Project"}, {"formula": "ScSn", "space_group": "I4_1/amd", "share_of_atoms": 0.5, "formation_energy_eV_per_atom": -0.695, "structure_is_by_analogy": true}], "energy_above_that_mixture_meV_per_atom": 31}, "notes_on_the_results": {"notes": ["Through its 3 P, Sc shares edges with 3 Sc, and corners with 9 Sc (Sc–P–Sc 91 to 180°). That count leaves out Sn.", "The formation energy is relative to hcp Sc (ferromagnetic in r²SCAN, unlike the real metal; the moments lower that metal by about 40 meV per Sc atom), grey Sn and black P (measured enthalpies usually start from red P or else from white P, which lies higher).", "The relaxed crystal is itself among the listed phases, one from Alexandria.", "No lower state came from starting with parallel spins."]}, "run_times": {"relaxation_and_ground_state": ["The learned potential PET-MAD, first guess at the structure, which DFT may not use (4 atoms): 12 s on 4 vCPUs (AMD EPYC).", "r²SCAN single point, 4 runs (4 atoms): from 3 s (108 k-points, spin-polarised) to 5 s (400 k-points, spin-polarised, light settings) on 4 vCPUs (Intel Xeon 6975P-C), summing to 16 s.", "r²SCAN relaxation, 2 runs (4 atoms, 5 steps): 8 s (400 k-points) and 22 s (2,700 k-points) on 4 vCPUs (Intel Xeon).", "r²SCAN single point with band energies (4 atoms, 578 k-points, bands at 267 k-points): 12 s on 4 vCPUs (AMD EPYC).", "r²SCAN single point with density of states (4 atoms, 2,000 k-points): 7 s on 4 vCPUs (Intel Xeon 6975P-C).", "r²SCAN+SOC single point with density of states (4 atoms, 2,000 k-points): 3 s on one H100 GPU.", "Together these used 5.1 vCPU-minutes and 3 s of an H100."]}}